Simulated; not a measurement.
{"title": "The residual resistivity of CuAl2 (θ phase) with B between the sites, 11.9 for each 100 of all its sites", "composition, at.%": {"Cu": 29.8, "Al": 59.6, "B": 10.6}, "the perfect crystal": "CuAl2 (θ phase), I4/mcm (140)", "series": ["The residual resistivity of CuAl2 (θ phase) with B between the sites", "The residual resistivity of CuAl2 (θ phase) with defects, about 12 for each 100 of all the crystal's sites", "The residual resistivity of conductors with B between the sites, about 12 for each 100 of all the crystal's sites"], "method": "The Kubo–Greenwood formula, summed by our own script on the levels and velocities of plane-wave PAW DFT in VASP 6.6.1, in r²SCAN, PBEsol and LDA, all on structures that PBEsol relaxed at 520 eV on 2×2×2 k-points. Each method has one self-consistent run on each cell, on 8 other inequivalent k-points, at 400 eV, with a Gaussian smearing of 0.1 eV and the PBE PAW datasets B, Al and Cu. The runs have no spin, and no moments were tried. A periodic cell conducts perfectly by itself, so each one's conductivity, as a mean over directions, was summed with an added scattering rate η of 0.1 to 0.5 eV (a Lorentzian's half width), and fitted to 1/(ρ + aη) + cη. The result is the cells' mean ρ, and the extrapolation is our own. The atoms are at rest, so it leaves out phonons, as well as grain boundaries, surfaces, spin–orbit coupling and localisation beyond the cell.", "structures found by": "Three supercells of different shapes each had 70 Cu and 140 Al sites. In each, 25 B atoms were put at random, but at least 2.45 Å apart, on images of one place. That place is the lowest that the learned potential PET-MAD found for a lone one, by relaxing it from 8 holes and points between neighbours. Each cell was shaken and relaxed on PET-MAD, and PBEsol then relaxed its atoms and its cell. The disorder is frozen in, and wasn't annealed. We didn't calculate whether the crystal would hold so much, or would hold it in this form, so a real film may instead have other defects, clusters or a second phase.", "our tests": "We compared about 680 of our results with about 3 defects for each 100 sites, in PBEsol, with the dilute limit by another method and program, which they needn't match exactly. In hosts with ample carriers, about 530 defects with no spin gave a median of 0.99 times that limit, with four fifths between 0.78 and 1.22 times, and all between 0.3 and 2.5. Another 70 weak scatterers, whose limit is under 5 µΩ·cm, gave 0.8 to 2.3 times, and 34 that were run with spin 0.2 to 1.9. In semimetals and other hosts with few carriers, 46 gave 0.1 to 3.3 times. That leaves out the cases that we call unresolved and ten whose guests lay in another place, and no larger amount was compared. The functionals share these errors, so their spread is no bound on them.", "lab check": "This method narrowly passed its lab check on crystals. r²SCAN (or PBEsol, for three with moments) was off by a factor of 1.32 on average, where our limit for passing is 1.35, against the measured residual resistivities of 21 crystals with 2 to 26% of vacancies or solutes. It gave 0.6 to 1.3 times the measured value, but 3.5 times for one nitride whose perfect crystal is unstable. It put in the right order all ten pairs that differ only in amount, and whose measured values differ by over 20%. None had interstitials or exchanged atoms, and none was of NiAl, TiN, Ru, Mo, Rh or Ir.", "results": {"r²SCAN": {"the residual resistivity, in µΩ·cm": 77.2, "the same from each cell alone, µΩ·cm": [73.8, 78.2, 79.6], "the same from η of 0.2 to 0.6 eV, µΩ·cm": 79.7, "the same for the perfect crystal, which should give zero, µΩ·cm": 0.8, "states at the Fermi level, per eV and atom": 0.26, "the perfect crystal's states there": 0.29}, "PBEsol": {"the residual resistivity, in µΩ·cm": 72.5, "the same from each cell alone, µΩ·cm": [69.5, 73.5, 74.4], "the same from η of 0.2 to 0.6 eV, µΩ·cm": 74.7, "the same for the perfect crystal, which should give zero, µΩ·cm": 0.7, "states at the Fermi level, per eV and atom": 0.28, "the perfect crystal's states there": 0.31}, "LDA": {"the residual resistivity, in µΩ·cm": 72.2, "the same from each cell alone, µΩ·cm": [69.3, 73.3, 74.0], "the same from η of 0.2 to 0.6 eV, µΩ·cm": 74.5, "the same for the perfect crystal, which should give zero, µΩ·cm": 0.7, "states at the Fermi level, per eV and atom": 0.28, "the perfect crystal's states there": 0.31}}, "the methods' range, as % of their mean": 7, "the resistivity over the number of defects for each 100 of all the sites, µΩ·cm": {"r²SCAN": 6.5, "PBEsol": 6.1, "LDA": 6.1}, "each element's rough share of the states at the Fermi level within the atoms' spheres, in r²SCAN, %": {"Cu": 50, "Al": 36, "B": 14}, "cells with as many guests that began elsewhere (each has its own random arrangements)": {"begun at the place that a DFT search chose": {"r²SCAN": {"their mean energy over these cells', eV for each guest": -0.25, "the residual resistivity, in µΩ·cm": 75.9}, "PBEsol": {"their mean energy over these cells', eV for each guest": -0.23, "the residual resistivity, in µΩ·cm": 72.2}, "LDA": {"their mean energy over these cells', eV for each guest": -0.24, "the residual resistivity, in µΩ·cm": 72.2}}}, "the relaxed cells, in PBEsol": {"density, g/cm³": 4.36, "the perfect crystal's density, g/cm³": 4.5, "swelling over the perfect crystal with as many sites, % by volume (unsure by 0.5 points or more)": 6.5, "a guest's mean number of host atoms within 1.25 times its distance from the second nearest": {"Al": 4.9, "Cu": 2.4}, "the largest principal strain of any cell against the perfect crystal, at equal volumes, % (unsure by up to 2 points)": 2.6, "rms move of the atoms from their sites, Å": 0.34, "shortest and typical distance from an atom of the first element to the nearest of the second, Å": {"B–B": [3.0, 3.44], "B–Cu": [2.07, 2.18], "B–Al": [2.04, 2.1], "Cu–Cu": [2.35, 2.43], "Cu–Al": [2.36, 2.48], "Al–Al": [2.49, 2.73]}}, "the first cell": {"vectors, Å": [[-12.402, -6.125, 4.713], [-6.208, 12.016, -5.022], [-3.389, -9.076, -12.36]], "atoms, Å": [["B", -7.01, -1.8, -9.88], ["B", -15.1, 1.05, -10.17], ["B", -14.04, -3.73, -7.53], ["B", -12.05, -7.79, -2.68], ["B", -5.18, 1.78, -0.47], ["B", -6.73, -7.54, -10.03], ["B", -10.24, -11.71, -8.82], ["B", -6.97, -1.56, -0.37], ["B", -8.86, 1.14, -0.24], ["B", -4.46, -0.08, -3.39], ["B", -16.96, -7.06, -10.16], ["B", -13.42, 1.92, -2.51], ["B", -11.37, 7.61, -5.31], ["B", -10.65, -5.26, -7.62], ["B", -13.53, 1.95, -6.94], ["B", -17.66, 4.24, -3.27], ["B", -9.97, -4.75, 2.58], ["B", -8.78, 1.21, -9.96], ["B", -10.22, -4.86, -2.9], ["B", -5.93, -2.39, -6.2], ["B", -7.5, 7.84, -7.51], ["B", -13.48, 2.05, -12.91], ["B", -16.5, -11.07, -7.26], ["B", -11.57, -2.21, -12.34], ["B", -13.05, 4.51, -4.77], ["Al", -17.83, -2.15, -9.96], ["Al", -16.76, -7.33, -7.85], ["Al", -16.81, -4.94, -10.07], ["Al", -17.76, -4.13, -7.6], ["Al", -14.88, 0.56, -12.32], ["Al", -13.69, -4.18, -9.81], ["Al", -13.73, -2.12, -12.53], ["Al", -14.64, -1.07, -10.1], ["Al", -4.73, -7.91, -9.92], ["Al", -10.11, -0.68, -12.62], ["Al", -10.31, 0.93, -14.94], ["Al", -11.33, 2.02, -12.59], ["Al", -14.72, -5.7, -7.47], ["Al", -13.58, -10.08, -5.08], ["Al", -13.5, -8.33, -7.56], ["Al", -14.59, -7.19, -5.18], ["Al", -11.78, -2.27, -9.98], ["Al", -10.48, -7.4, -7.84], ["Al", -10.6, -5.25, -9.97], ["Al", -11.93, -3.59, -7.41], ["Al", -8.18, 1.06, -12.25], ["Al", -7.44, -3.94, -9.99], ["Al", -7.58, -1.97, -12.19], ["Al", -8.96, -0.95, -9.94], ["Al", -8.43, -5.14, -7.53], ["Al", -13.38, 2.17, -10.63], ["Al", -7.46, -7.86, -7.88], ["Al", -8.35, -7.1, -5.21], ["Al", -4.91, -1.92, -9.92], ["Al", -10.33, 5.06, -12.38], ["Al", -4.05, -5.07, -9.73], ["Al", -5.27, -4.07, -7.43], ["Al", -11.6, -8.16, -4.98], ["Al", -16.82, -1.08, -7.53], ["Al", -17.17, 1.08, -10.06], ["Al", -17.84, 2.06, -7.6], ["Al", -15.01, 0.78, -7.97], ["Al", -13.64, -4.03, -5.21], ["Al", -13.93, -1.65, -7.51], ["Al", -14.82, -0.98, -5.07], ["Al", -11.54, 3.97, -10.12], ["Al", -10.58, -1.02, -7.51], ["Al", -10.89, 1.16, -10.06], ["Al", -11.48, 1.93, -7.54], ["Al", -2.3, -5.01, -7.26], ["Al", -6.9, 2.13, -9.94], ["Al", -19.73, -2.16, -7.59], ["Al", -8.47, 5.0, -9.89], ["Al", -11.68, -1.99, -5.06], ["Al", -10.07, -7.02, -2.78], ["Al", -10.36, -5.23, -5.17], ["Al", -12.07, -3.87, -2.74], ["Al", -8.49, 0.79, -7.66], ["Al", -7.27, -3.92, -5.2], ["Al", -7.55, -2.12, -7.7], ["Al", -8.57, -1.06, -5.05], ["Al", -17.68, -1.96, -5.12], ["Al", -4.36, -1.05, -7.31], ["Al", -16.58, -5.24, -5.19], ["Al", -5.4, 1.95, -7.55], ["Al", -5.22, -2.05, -4.21], ["Al", -10.72, 4.74, -7.7], ["Al", -4.25, -5.2, -4.94], ["Al", -5.33, -4.15, -2.5], ["Al", -14.83, -5.17, -2.78], ["Al", -19.79, 1.95, -5.16], ["Al", -14.1, -8.02, -2.51], ["Al", -2.59, -0.95, -4.63], ["Al", -11.64, -8.11, -0.49], ["Al", -16.82, -1.2, -2.65], ["Al", -16.8, 0.92, -5.21], ["Al", -17.73, 2.05, -2.61], ["Al", -8.11, -4.85, -2.67], ["Al", -13.54, 2.41, -4.83], ["Al", -13.59, 3.97, -7.71], ["Al", -14.98, 5.0, -5.35], ["Al", -15.16, 0.77, -2.94], ["Al", -13.67, -4.1, -0.33], ["Al", -13.79, -1.93, -2.69], ["Al", -14.73, -1.08, -0.25], ["Al", -11.05, 4.06, -5.07], ["Al", -10.61, -1.0, -2.74], ["Al", -10.47, 0.81, -5.08], ["Al", -11.29, 1.91, -2.66], ["Al", -8.79, 6.24, -7.21], ["Al", -7.39, 1.89, -5.14], ["Al", -7.33, 3.81, -7.54], ["Al", -8.15, 4.62, -5.06], ["Al", -11.73, -2.07, -0.27], ["Al", -15.84, 5.14, -2.55], ["Al", -10.63, -5.17, -0.5], ["Al", -11.87, -4.01, 1.85], ["Al", -8.5, 0.84, -2.52], ["Al", -7.31, -3.77, -0.28], ["Al", -7.47, -2.03, -2.5], ["Al", -9.04, -0.99, -0.36], ["Al", -5.4, 3.87, -4.97], ["Al", -3.5, -1.26, -1.91], ["Al", -4.49, 1.05, -5.19], ["Al", -5.42, 1.98, -2.67], ["Al", -2.12, 1.03, -2.52], ["Al", -7.07, 8.11, -5.02], ["Al", -1.07, -2.03, -2.43], ["Al", -1.62, -1.08, 0.03], ["Al", -14.05, 7.24, -2.79], ["Al", -13.36, 2.13, -0.11], ["Al", -13.23, 4.12, -2.63], ["Al", -17.72, -4.11, -12.54], ["Al", -4.96, -2.22, 0.12], ["Al", -10.23, 4.98, -2.48], ["Al", -9.65, 6.65, -4.48], ["Al", -11.37, 8.22, -2.51], ["Al", -14.81, -5.08, -12.48], ["Al", -13.8, -10.16, -10.13], ["Al", -10.91, 1.13, -0.05], ["Al", -14.78, -7.22, -9.85], ["Al", -11.64, -2.03, -14.65], ["Al", -7.16, 2.28, -0.25], ["Al", -7.33, 3.95, -2.58], ["Al", -11.71, -4.31, -12.41], ["Al", -17.42, 3.83, -0.3], ["Al", -4.43, 4.82, -2.56], ["Al", -16.65, 0.9, -0.31], ["Al", -8.52, -1.09, -14.89], ["Al", -11.67, -8.26, -10.33], ["Al", -16.93, -1.31, -12.44], ["Al", -7.56, -1.83, 1.72], ["Al", -11.58, -10.2, -7.63], ["Al", -8.49, -5.0, -12.3], ["Al", -7.19, -9.76, -10.06], ["Al", -6.76, -8.17, -12.16], ["Al", -8.75, -7.09, -10.38], ["Al", -18.4, -8.57, -10.25], ["Al", -16.48, -13.19, -7.9], ["Al", -13.71, -2.19, 2.13], ["Al", -5.91, -3.95, -12.7], ["Al", -14.39, -11.18, -7.6], ["Al", -19.69, -4.13, -10.18], ["Al", -19.64, -2.17, -12.58], ["Al", -20.74, -1.16, -10.08], ["Cu", -18.77, -6.23, -8.93], ["Cu", -6.17, -0.13, -11.19], ["Cu", -15.65, -3.07, -11.21], ["Cu", -15.73, -3.08, -8.77], ["Cu", -12.71, 0.2, -13.71], ["Cu", -12.29, -0.35, -11.38], ["Cu", -15.58, -9.24, -6.44], ["Cu", -15.64, -9.19, -3.88], ["Cu", -12.57, -6.39, -8.82], ["Cu", -12.32, -6.18, -6.4], ["Cu", -9.76, -3.08, -11.2], ["Cu", -9.78, -3.23, -8.74], ["Cu", -9.52, -9.15, -6.46], ["Cu", -15.58, 2.92, -9.08], ["Cu", -6.28, -5.86, -8.78], ["Cu", -6.34, -6.1, -6.34], ["Cu", -18.84, -0.09, -8.75], ["Cu", -18.86, -0.05, -6.33], ["Cu", -15.74, -3.12, -6.35], ["Cu", -15.72, -3.13, -3.93], ["Cu", -12.59, -0.08, -8.85], ["Cu", -12.69, 0.1, -6.3], ["Cu", -9.4, 2.99, -11.17], ["Cu", -9.46, 2.86, -8.78], ["Cu", -12.64, -6.07, -3.98], ["Cu", -12.83, -6.11, -1.55], ["Cu", -9.51, -3.09, -6.35], ["Cu", -9.5, -3.12, -3.95], ["Cu", -6.28, -0.08, -8.76], ["Cu", -6.51, -0.23, -6.3], ["Cu", -6.37, -6.06, -3.86], ["Cu", -12.63, 5.9, -6.3], ["Cu", -3.47, -3.02, -5.94], ["Cu", -3.12, -3.3, -3.49], ["Cu", -6.49, 6.1, -8.55], ["Cu", -6.33, 5.96, -6.17], ["Cu", -15.52, 2.75, -6.48], ["Cu", -16.04, 3.05, -4.02], ["Cu", -15.74, -3.14, -1.5], ["Cu", -3.29, 2.94, -3.8], ["Cu", -12.75, 0.14, -3.84], ["Cu", -12.7, 0.05, -1.41], ["Cu", -9.42, 2.76, -6.35], ["Cu", -9.37, 2.85, -3.83], ["Cu", -12.71, -6.21, 0.86], ["Cu", -11.86, -6.11, 3.23], ["Cu", -9.75, -3.12, -1.55], ["Cu", -9.66, -3.28, 0.97], ["Cu", -6.58, -0.01, -3.82], ["Cu", -5.71, -0.25, -1.53], ["Cu", -9.41, 8.45, -6.1], ["Cu", -9.03, 9.06, -3.7], ["Cu", -15.24, 2.87, -1.54], ["Cu", -18.84, -6.21, -11.37], ["Cu", -12.09, 6.22, -3.91], ["Cu", -12.27, 6.0, -1.39], ["Cu", -12.68, -0.04, 1.13], ["Cu", -15.92, -9.55, -8.82], ["Cu", -9.4, 2.94, -1.35], ["Cu", -12.83, -6.16, -11.21], ["Cu", -6.33, 6.0, -3.74], ["Cu", -9.65, -3.09, -13.61], ["Cu", -12.49, -12.14, -8.88], ["Cu", -12.62, -12.18, -6.25], ["Cu", -9.37, -9.12, -11.5], ["Cu", -9.54, -9.46, -8.98], ["Cu", -3.4, 2.85, -1.32], ["Cu", -5.94, -5.89, -11.21], ["Cu", -9.26, 2.98, -16.26], ["Cu", -9.28, 2.92, -13.63]]}, "run_times": ["relaxations with the learned potential PET-MAD, and not DFT, 5 runs (55 to 235 atoms): 43 to 1,095 s each on 4 vCPUs (AMD EPYC).", "PBEsol relaxation, in VASP, 5 runs (210 to 235 atoms): 1,087 to 10,428 s each on 32 vCPUs (AMD EPYC, Intel Xeon).", "r²SCAN single point with optical matrix elements, in VASP, 6 runs (210 to 235 atoms): 1,583 to 3,104 s each on 32 vCPUs (AMD EPYC, Intel Xeon).", "PBEsol single point with optical matrix elements, in VASP, 6 runs (210 to 235 atoms): 1,181 to 2,804 s each on 32 vCPUs (AMD EPYC, Intel Xeon).", "LDA single point with optical matrix elements, in VASP, 6 runs (210 to 235 atoms): 894 to 2,643 s each on 32 vCPUs (AMD EPYC, Intel Xeon)."]}